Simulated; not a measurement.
{"formula": "Hf2Ti2C3", "space_group": "C2/m", "property": "surface energy and work function", "of": {"face": "(0 0 1)", "termination": "Ti, with C at 0.51 Å beneath it as cut"}, "method": {"name": "r²SCAN on a slab", "program": "dft", "known_error": "In our r²SCAN tests, work functions were 0.2 eV too low on average and up to 0.7 (37 faces of 16 crystals), and five elements' mean surface energies within 21% of measurement; compounds' are untested."}, "notes": ["The surface stress is rough: in our test on one face of a metal, it went from 0.8 to 1.9 N/m with the mesh and the thickness.", "The cut breaks 23.2 Hf–Ti (3.27 Å), 11.6 Ti–C (2.13 Å) and 11.6 Ti–Ti (2.95 Å) bonds per nm², for the two new faces together.", "The slab is bare and stoichiometric. A learned potential (PET-OMat) chose its cut and starting positions, from which r²SCAN relaxed it. A reconstruction may have been missed, and no other thickness was tried.", "The values leave out spin–orbit coupling."], "structure": {"cell": {"a": 10.714, "b": 3.222, "c": 5.432, "beta": 103.6}, "sites": [["Hf", "4i", 0.3805, 0, 0.1331], ["Ti", "4i", 0.1422, 0, 0.3557], ["C", "2a", 0, 0, 0], ["C", "4i", 0.2496, 0, 0.7401]], "relaxed_in": "r²SCAN", "starting_structure": "a calculated one from the Alexandria database", "slab": {"atoms": 21, "thickness_A": 15.8, "surface_cell": {"a": 3.22, "b": 5.59, "gamma": 73.3}}}, "values": {"surface_energy_J_per_m2": 2.27, "work_function_eV": 3.34, "tensile_surface_stress_averaged_over_directions_N_per_m": 1.2, "outer_atoms_move_out_from_slab_middle_A": {"Ti": -0.12}}, "ground_state": {"method": "r²SCAN", "program": "dft", "energy_above_hull_meV_per_atom": 13, "magnetic_order": "none"}, "run_times": {"this_property": ["The learned potential PET-OMat, first guess at the structure, which DFT may not use (7 atoms): 9 s on 4 vCPUs (Intel Xeon).", "The learned potential PET-OMat, screening and relaxations of candidate slabs, 3 runs (at most 112 atoms): from 28 s (1 face) to 76 s (15 faces) on 16 vCPUs, summing to 2.6 min.", "r²SCAN relaxation in a fixed cell (21 atoms, 84 k-points, cell with vacuum, 5 steps): 4 s on one H100 GPU.", "r²SCAN relaxation in a fixed cell (28 atoms, 60 k-points, cell with vacuum, 6 steps): 2.2 min on 16 vCPUs (Intel Xeon).", "r²SCAN single point, 4 runs: from 97 s (7 atoms, 2,380 k-points) to 4.4 min (28 atoms, 119 k-points, cell with vacuum) on 4 vCPUs, summing to 9.5 min.", "r²SCAN relaxation in a fixed cell, 2 runs (cell with vacuum, 5 steps): 40 s (21 atoms, 84 k-points) and 66 s (42 atoms, 42 k-points) on 16 vCPUs (AMD EPYC).", "r²SCAN single point, 4 runs: from 26 s (7 atoms, 2,210 k-points) to 1.7 min (42 atoms, 90 k-points, cell with vacuum) on 16 vCPUs (AMD EPYC), summing to 3.5 min.", "Together these used 3.3 vCPU-hours and 4 s of an H100.", "These runs were for 4 cuts of its faces together."]}}